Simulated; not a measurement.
{"formula": "Rb2Si2O5", "space_group": "C2/c", "property": "lattice thermal conductivity", "of": {"temperature_K": 300}, "method": {"name": "harmonic phonons by finite displacements in r²SCAN", "program": "Our DFT code for the forces and phonopy 4.13 for the interpolation, with our own scripts for the force constants and sums", "known_error": "In our tests of r²SCAN, 11 of 136 crystals with a measured structure had an imaginary mode, and in 7 crystals whose lowest mode was at 20i to 73i cm⁻¹, VASP's lay within 9 cm⁻¹ of it."}, "notes": ["The remaining notes are on the crystal's structure and ground state.", "The gap in r²SCAN is typically 20 to 30% too narrow, by our tests."], "caution": "The crystal's structure or ground state is in some doubt; see the notes after the results.", "values": {"conductivity_W_per_m_K": null}, "structure": {"cell": {"a": 10.142, "b": 8.417, "c": 14.752, "beta": 89.79}, "sites": [["Rb", "8f", 0.0799, 0.1132, 0.1038], ["Rb", "8f", 0.1512, 0.4004, 0.5727], ["Si", "8f", 0.1142, 0.2056, 0.8191], ["Si", "8f", 0.1394, 0.4122, 0.2941], ["O", "4e", 0, 0.3482, 0.25], ["O", "4e", 0, 0.8632, 0.25], ["O", "8f", 0.0814, 0.1684, 0.9211], ["O", "8f", 0.1307, 0.3943, 0.7959], ["O", "8f", 0.1683, 0.3349, 0.3888], ["O", "8f", 0.2466, 0.3767, 0.2127]], "relaxed_in": "r²SCAN", "starting_structure": "a calculated one from the Materials Project"}, "ground_state": {"method": "r²SCAN", "program": "our DFT code", "energy_above_hull_meV_per_atom": 10, "magnetic_order": "none"}, "notes_on_the_results": {"notes": ["No conductivity was calculated, since the Boltzmann equation needs every phonon to be real.", "There are imaginary modes at 6 of the 6 wavevectors that were calculated. The lowest calculated mode is 36i cm⁻¹ at Γ. It has 80% of its kinetic energy on O and 15% on Rb. O moves furthest. So the crystal would distort at 0 K, unless zero-point motion prevents it. Heat can make such a structure stable, which harmonic phonons can't show. The interpolation between the waves goes down to 47i cm⁻¹, which may be its own error.", "The remaining notes are on the crystal's structure and ground state.", "The crystal's relaxation moved far from the starting structure.", "The crystal lies 10 meV per atom above another structure of this formula, one built by analogy with a form of Cs₂Si₂O₅, in space group P2_1/c."]}, "run_times": {"this_property": ["Our DFT code, r²SCAN single point, 247 runs: from 10 s (36 atoms, 32 k-points) to 51 s (72 atoms, 16 k-points) on 16 vCPUs, summing to 1.9 h.", "Our DFT code, r²SCAN DFPT permittivity and Born charges with their ground state (36 atoms, 16 k-points, further k-points of its own for the field's response): 25 s on 16 vCPUs (AMD EPYC).", "phonopy, phonon spectrum and thermal properties from given force constants (36 atoms): 12 s on 4 vCPUs (AMD EPYC).", "phonopy, phonon density of states from given force constants (36 atoms): 4 s on 4 vCPUs (AMD EPYC).", "Together these used 31 vCPU-hours."]}}